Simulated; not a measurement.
{"formula": "SrAg2Se2", "space_group": "R-3m", "property": "relaxed structure and formation energy", "method": {"name": "r²SCAN", "program": "dft", "known_error": "On compounds other than oxides and halides in our tests, it missed measured formation enthalpies by 0.06 eV per atom and volumes by 1.6% on average. Its competing phases and elements may have used any of our builds. Put on one zero, their energies agreed within 0.13 meV per atom in nine of ten, but about one magnetic run in fifty ended in another state."}, "notes": ["A learned potential took the relaxation's first steps, and DFT finished it. No distortion of lower symmetry was looked for, except any that an order of spins or orbitals brings, so the crystal may be unstable against one.", "The hull is built from a list of measured and predicted phases of these elements, in the same method. Most of those were relaxed by a learned potential and then loosely by DFT, which in a few left the potential's cell as it was.", "In our tests the cohesive energies of 22 transition metals missed by 0.4 eV per atom on average, and a compound carries its elements' errors in proportion.", "The formation energy is relative to fcc Ag, fcc Sr (ferromagnetic in r²SCAN, unlike the real metal; the moments lower that metal by about 8 meV per Sr atom) and trigonal Se.", "r²SCAN puts Cu's and Ag's filled d levels too high, so such a compound's gap is typically 0.6 to 1.1 eV too narrow, and can close."], "caution": "Some of these results are doubtful; see the notes after them.", "structure": {"cell": {"a": 4.336, "c": 22.178}, "sites": [["Ag", "6c", 0, 0, 0.2041], ["Sr", "3a", 0, 0, 0], ["Se", "6c", 0, 0, 0.4153]], "relaxed_in": "r²SCAN", "before_relaxation": {"source": "a calculated one from the Alexandria database", "space_group": "R-3m", "cell": {"a": 4.378, "c": 22.264}, "sites": [["Ag", "6c", 0, 0, 0.2065], ["Sr", "3a", 0, 0, 0], ["Se", "6c", 0, 0, 0.4151]]}}, "values": {"formation_energy_eV_per_atom": -0.96, "energy_above_hull_meV_per_atom": 70, "cohesive_energy_eV_per_atom": 3.48, "band_gap_eV": 0.38, "gap_is_direct": true, "least_direct_gap_eV": 0.38, "density_g_per_cm3": 6.36, "volume_Å3_per_atom": 24.07, "magnetic_order": "none", "dimensions_of_bonding": 3, "is_polar": false, "nearest_neighbours_Å": {"Ag–Se": 2.71, "Sr–Se": 3.09}, "neighbours": {"Ag": "3 Se at 2.71 Å and 3 Ag at 3.00 Å", "Sr": "6 Se at 3.09 Å [SrSe₆ octahedron]", "Se": "3 Ag at 2.71 Å and 3 Sr at 3.09 Å"}, "shortest_distances_of_other_pairs_Å": {"Ag–Sr": 3.81}, "lowest_mixture_of_other_formulas": [{"formula": "Ag2Se", "space_group": "P2_12_12_1", "share_of_atoms": 0.6, "formation_energy_eV_per_atom": -0.132, "structure_is_from": "the Materials Project"}, {"formula": "SrSe", "space_group": "Fm-3m", "share_of_atoms": 0.4, "formation_energy_eV_per_atom": -2.376, "structure_is_from": "the Materials Project"}], "energy_above_that_mixture_meV_per_atom": 70}, "notes_on_the_results": {"notes": ["With a gap as narrow as this crystal's, r²SCAN can put the wrong valley lowest, as it does in Ge.", "In a separate calculation of its elastic constants at 0 K, a strain lowered the structure's energy, so it came out mechanically unstable. These values are for it undistorted.", "Through its 3 Se, Ag shares edges with 3 Sr, and corners with 6 Ag (Ag–Se–Ag 106°) and 3 Sr. Through its 6 Se, Sr shares edges with 6 Ag and 6 Sr, and corners with 6 Ag.", "Another structure of this formula, one from OQMD in space group P-3m1, lies 69 meV per atom below the crystal. That structure has a formation energy of −1.029 eV per atom and 24.8 Å³ per atom, and is listed with 5 atoms in its primitive cell. On its own mesh of k-points, that structure's gap is 1.0 eV in r²SCAN.", "No moments survive from a start with parallel spins.", "The band gap is direct, at Γ."]}, "run_times": {"relaxation_and_ground_state": ["The learned potential PET-MAD, first guess at the structure, which DFT may not use (5 atoms): 13 s on 4 vCPUs (AMD EPYC).", "r²SCAN single point, 4 runs (5 atoms): from 6 s (81 k-points, spin-polarised) to 10 s (392 k-points) on 4 vCPUs (AMD EPYC), summing to 29 s.", "r²SCAN relaxation (5 atoms, 196 k-points, 5 steps): 13 s on 4 vCPUs (AMD EPYC).", "r²SCAN single point with band energies, 3 runs (5 atoms, 196 k-points): from 6 s (bands at 3 k-points) to 14 s (bands at 98 k-points) on 4 vCPUs (AMD EPYC), summing to 27 s.", "Together these used 5.5 vCPU-minutes."]}}